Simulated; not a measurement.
{"formula": "Y3Rh4In4", "space_group": "Immm", "property": "Bader charges", "method": {"name": "r²SCAN, with Bader's analysis of the density", "program": "our DFT code", "known_error": "In our tests on over 100 crystals, our DFT code's and VASP's mean charges of an element differed by 0.01 e in the median, and by about 0.3 e at most, in perchlorates, where our DFT code's match a calculation with all the electrons."}, "notes": ["Sites are numbered by element in the order of the structure's list, and are given only where an element's atoms differ by 0.05 e or more.", "A Bader charge is not an oxidation state: in a salt it's usually smaller, and in an alloy it also counts how the atoms share the space.", "Our own script averages the atoms' charges, and gives any maximum of the density on a bond between two like atoms of a non-metal or metalloid to those atoms.", "Electrons between the atoms, as in an electride, count as an atom's unless the density has a maximum there."], "values": {"mean_charges_e": {"Y": 1.71, "Rh": -1.39, "In": 0.11}, "charges_of_unlike_sites_e": {"Y1": 1.76, "Y2": 1.68, "Rh1": -1.49, "Rh2": -1.3}, "mean_basin_volumes_Å3": {"Y": 16.1, "Rh": 24.8, "In": 21.0}}, "structure": {"cell": {"a": 4.078, "b": 7.898, "c": 14.382}, "sites": [["Y", "2a", 0, 0, 0], ["Y", "4j", 0.5, 0, 0.3817], ["Rh", "4h", 0, 0.1741, 0.5], ["Rh", "4i", 0, 0, 0.2318], ["In", "8l", 0, 0.3063, 0.3313]], "relaxed_in": "r²SCAN", "starting_structure": "a calculated one from the Alexandria database"}, "ground_state": {"method": "r²SCAN", "program": "our DFT code", "energy_above_hull_meV_per_atom": 98, "magnetic_order": "none"}, "run_times": {"this_property": ["Our DFT code, r²SCAN single point with Bader charges (11 atoms, 384 k-points): 73 s on 4 vCPUs (Intel Xeon)."]}}